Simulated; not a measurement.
{"formula": "SrCaSn3", "space_group": "Cmcm", "property": "band gap", "method": {"name": "HSE06, without phonons or spin–orbit coupling", "program": "dft", "known_error": "In our tests HSE06 closed several narrow gaps, of up to 0.3 eV, and an optical one of 0.75 eV. A zero can also be false where the real crystal has a lower symmetry."}, "structure": {"cell": {"a": 4.771, "b": 30.542, "c": 4.458}, "sites": [["Sr", "4c", 0, 0.0799, 0.25], ["Ca", "4c", 0, 0.7956, 0.25], ["Sn", "4c", 0, 0.3715, 0.25], ["Sn", "4c", 0, 0.4712, 0.25], ["Sn", "4c", 0, 0.6895, 0.25]], "relaxed_in": "r²SCAN", "starting_structure": "a calculated one from the Alexandria database"}, "values": {"band_gap_eV": 0.0, "band_gap_with_spin_orbit_eV": null}, "ground_state": {"method": "r²SCAN", "program": "dft", "energy_above_hull_meV_per_atom": 70, "band_gap_eV": 0.0, "band_gap_with_spin_orbit_eV": 0.0, "magnetic_order": "none"}, "notes_on_the_results": {"notes": ["HSE06 with spin–orbit coupling wasn't run, since so plain a metal would have no gap with it either."]}, "run_times": {"this_property": ["HSE06 single point with band energies (10 atoms, 60 k-points, bands at 7 k-points): 68 s on 16 vCPUs (Intel Xeon)."]}}